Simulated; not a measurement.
{"material": "amorphous SiO₂/largely crystalline HfO₂ with an oxide layer of 75% Ti and 25% Ta", "family": "dipole layers between amorphous silica and largely crystalline hafnia", "design": {"dopant": "Ti", "codopant": "Ta", "share": 25}, "added_cations_1e14_per_cm2": {"Ta": 1.81, "Ti": 5.44}, "method": "Learned potentials made this structure. NEP89 quenched the two films, and PET-MAD relaxed them, and then, with every mass set to 25 u, melted the middle of the stack at 5000 K, held it at 3200 K for 4.5 ps, cooled it to 1400 K in 9 ps and then to 100 K, and relaxed it. r²SCAN at 500 eV (PAW, Γ point, dipole correction) then relaxed it for up to 12 steps, towards 0.12 eV/Å. Atoms tagged 0 stayed where the potentials put them, and those tagged 2 moved as one body. The undoped stacks' and crystalline oxides' values were calculated beforehand in the DFT code, with the same PAW files. A threshold shift is the vacuum step of a blank, which is the same stack with a layer of HfO₂, less this stack's.", "check_against_measurements": "This method missed its check: for six elements, differences between mean shifts were 0.32 V off, where 0.25 was allowed and predicting no change gives 0.44. That supports a large change's direction, and not its size. The other quantities are unchecked. Measured with Ti alone, in other stacks: about +0.25 V for 1 nm of its oxide (Maeng et al., Applied Physics Letters 96, 082905, 2010).", "limits": "There is no silicon channel, gate metal or fixed charge, and the layer was put at the interface by hand. The potentials have no explicit long-range electrostatics. PET-MAD's energies favour large dipoles more than r²SCAN's do, so it probably exaggerates differences between layers. The slab's free faces can set its gap. The melt's height is fixed by an assumed volume for each oxide, which the added thickness mostly repeats.", "note": "This is one small glass. Its step scatters from glass to glass by 0.6 to 1.2 V, depending on the layer, so only the mean of many is a prediction. A state's shares are as the DFT code divides it among the atoms, and another division would give other shares.", "zero_of_the_shifts": "The blank only adds HfO₂ to HfO₂, which should shift nothing, yet its vacuum step lies 0.26 ± 0.05 V from that of the stack with no layer, for an unknown cause. So the zero of these shifts is unsure by about that much, and those from the blank were mostly more negative than the measured ones.", "threshold_shift_of_all_cells_V": {"mean": -0.002, "standard_error": 0.066, "cells": 128, "mean_from_the_stack_with_no_layer": 0.263}, "r2SCAN": {"vacuum_step_hafnia_less_silica_eV": -0.995, "slab_gap_eV": 3.11, "highest_filled_state_shares": {"O": 0.95, "Si": 0.0, "Hf": 0.04, "Ti": 0.01, "Ta": 0.0}, "lowest_empty_state_shares": {"O": 0.2, "Si": 0.01, "Hf": 0.03, "Ti": 0.75, "Ta": 0.02}, "threshold_shift_V": 0.199, "largest_force_left_eV_per_angstrom": 0.116, "dopants": {"Ta": {"effective_coordination_number": 4.61, "oxygen_bond_angstrom": 1.923, "share_of_its_oxygens_on_Si": 0.25, "share_of_its_oxygens_on_Hf": 0.62}, "Ti": {"effective_coordination_number": 4.34, "oxygen_bond_angstrom": 1.867, "share_of_its_oxygens_on_Si": 0.16, "share_of_its_oxygens_on_Hf": 0.72}}, "Si_O_Si_bridges": 44, "oxygens_on_one_Si": 8, "O_O_bonds": 0}, "structure_from_the_learned_potentials": {"cell_angstrom": [10.5, 10.5, 29.0], "elements": "O Si O O Si O O O Si O O O Si Si O O Si O O Si Si Si O O O O O O O Si Si O O Si O Si Si O Si O O O O O O O Si O O Si O Si O Si O Si O O O Si O O O Si O O Si Si O O O O O O Hf O O Hf O Hf O Hf O O Hf O O O O O O Hf O O Hf Hf O O Hf O Hf O O O O O O Hf Hf Hf O Hf O Hf Hf O Hf O O O O Hf O O O Hf Hf O O Hf O O O Hf O O Hf O O O Hf O O O O O O Ti Ti O Ti O O O Ti O O Ta O O O Ti Ta O O O O Ti O", "tags": "1110100111100111100000000110110111001101000010001111101001101001000010112221222212112121221121211111221121111122211211221122122112221211122212211111111111111111111111111", "positions_angstrom": [[0.626, 8.768, 12.244], [9.742, 9.662, 12.133], [5.941, 6.101, 9.179], [5.727, 4.44, 7.334], [4.439, 7.365, 13.137], [9.86, 3.636, 5.934], [4.069, 10.345, 7.673], [7.429, 7.886, 10.337], [0.433, 2.096, 13.012], [6.85, 3.735, 9.611], [5.723, 7.224, 12.186], [3.89, 1.062, 5.331], [5.192, 7.603, 6.119], [6.144, 0.618, 12.354], [0.767, 5.048, 10.119], [3.202, 5.837, 9.256], [1.602, 6.174, 9.31], [2.062, 2.992, 5.683], [9.553, 6.292, 6.092], [6.739, 4.906, 8.492], [4.602, 10.347, 6.128], [10.162, 10.208, 6.56], [0.714, 2.523, 7.871], [4.682, 3.587, 5.246], [3.867, 2.398, 7.589], [8.709, 8.778, 13.025], [1.947, 1.612, 12.423], [0.279, 1.008, 5.763], [8.727, 1.942, 9.319], [8.504, 8.682, 9.416], [3.622, 2.554, 5.97], [1.542, 7.623, 10.063], [4.651, 0.767, 13.147], [5.981, 8.255, 10.941], [6.201, 0.14, 6.295], [4.479, 6.776, 8.962], [1.934, 8.505, 11.338], [0.768, 1.368, 10.172], [4.22, 1.172, 8.615], [3.401, 1.491, 9.971], [7.399, 4.626, 5.358], [4.439, 8.884, 5.421], [8.222, 4.952, 7.806], [5.248, 6.187, 5.324], [5.854, 1.365, 8.955], [1.017, 6.368, 7.8], [5.783, 4.693, 5.742], [9.318, 7.638, 8.428], [7.857, 5.775, 14.29], [0.258, 4.901, 11.684], [2.504, 9.947, 10.978], [2.163, 1.026, 10.903], [10.041, 0.694, 12.703], [8.778, 4.847, 6.259], [5.94, 9.768, 11.47], [7.301, 9.563, 6.798], [8.658, 9.953, 6.019], [1.458, 5.484, 12.59], [9.467, 5.869, 11.913], [10.303, 7.266, 7.184], [6.749, 1.728, 11.317], [10.142, 0.188, 8.114], [4.367, 7.405, 7.489], [7.087, 2.136, 9.76], [7.586, 9.566, 8.401], [0.325, 8.695, 6.53], [10.347, 1.604, 8.882], [0.586, 2.57, 6.255], [10.45, 3.338, 12.052], [6.732, 8.081, 6.396], [9.331, 9.575, 10.529], [4.671, 8.046, 9.981], [8.76, 9.387, 21.739], [5.26, 6.664, 21.938], [1.761, 8.139, 23.324], [7.01, 5.358, 20.05], [3.502, 1.743, 23.748], [0.007, 0.302, 22.218], [5.254, 4.135, 21.742], [0.007, 5.551, 22.225], [6.895, 2.946, 19.27], [5.262, 8.138, 23.329], [3.459, 5.084, 20.238], [0.13, 8.124, 19.847], [7.008, 0.3, 22.225], [1.966, 5.231, 15.438], [7.006, 1.74, 23.753], [9.871, 10.241, 15.54], [0.01, 9.434, 23.691], [1.758, 6.664, 21.936], [6.962, 9.143, 15.628], [7.266, 1.28, 18.204], [1.757, 1.415, 21.932], [9.026, 2.409, 18.013], [8.754, 2.887, 23.329], [1.053, 3.681, 16.29], [2.312, 7.778, 18.952], [4.688, 8.667, 14.114], [8.865, 4.122, 19.138], [6.923, 8.171, 19.914], [1.755, 2.886, 23.325], [7.014, 9.434, 23.701], [4.46, 10.275, 16.059], [3.415, 10.249, 20.047], [3.51, 6.994, 23.748], [3.598, 2.739, 19.162], [3.226, 3.111, 16.435], [5.19, 4.057, 19.656], [8.806, 8.977, 19.663], [1.845, 6.661, 14.088], [0.007, 1.74, 23.749], [3.508, 5.551, 22.223], [8.759, 6.665, 21.937], [3.319, 1.448, 17.515], [1.872, 3.91, 19.607], [8.757, 1.417, 21.936], [5.339, 9.648, 19.621], [0.013, 2.78, 19.912], [3.512, 9.437, 23.7], [0.012, 6.992, 23.752], [1.352, 2.332, 17.875], [3.874, 5.236, 16.491], [5.266, 9.385, 21.743], [5.258, 1.413, 21.939], [1.553, 10.346, 17.892], [8.761, 8.138, 23.326], [7.007, 5.55, 22.226], [8.908, 10.446, 18.278], [5.381, 8.421, 18.041], [3.507, 0.301, 22.222], [6.998, 4.183, 23.703], [1.764, 9.386, 21.738], [5.066, 5.374, 18.172], [5.254, 2.888, 23.328], [7.034, 0.186, 20.057], [0.082, 5.322, 19.967], [6.828, 6.705, 18.488], [8.749, 4.137, 21.745], [7.012, 6.99, 23.754], [1.755, 4.135, 21.742], [0.53, 6.654, 18.399], [0.0, 4.182, 23.699], [3.503, 4.186, 23.7], [0.12, 0.104, 20.125], [2.13, 5.1, 17.974], [0.476, 2.659, 14.55], [2.104, 8.91, 14.612], [5.283, 8.348, 16.209], [1.744, 9.231, 19.702], [5.203, 0.773, 18.267], [8.942, 6.88, 13.357], [2.254, 0.713, 15.525], [6.474, 6.849, 16.397], [3.84, 7.238, 16.256], [7.066, 5.219, 15.842], [3.92, 6.118, 13.951], [0.653, 7.941, 16.782], [0.982, 9.618, 16.111], [7.224, 0.551, 13.525], [10.378, 6.916, 14.355], [8.821, 7.243, 18.43], [10.415, 1.352, 18.75], [3.59, 10.312, 14.448], [7.726, 4.922, 17.555], [7.317, 1.267, 16.215], [5.51, 4.432, 15.618], [3.015, 7.775, 12.334], [7.924, 10.496, 15.121], [10.238, 4.717, 17.438]]}, "structure_after_r2SCAN": {"cell_angstrom": [10.5, 10.5, 29.0], "elements": "O Si O O Si O O O Si O O O Si Si O O Si O O Si Si Si O O O O O O O Si Si O O Si O Si Si O Si O O O O O O O Si O O Si O Si O Si O Si O O O Si O O O Si O O Si Si O O O O O O Hf O O Hf O Hf O Hf O O Hf O O O O O O Hf O O Hf Hf O O Hf O Hf O O O O O O Hf Hf Hf O Hf O Hf Hf O Hf O O O O Hf O O O Hf Hf O O Hf O O O Hf O O Hf O O O Hf O O O O O O Ti Ti O Ti O O O Ti O O Ta O O O Ti Ta O O O O Ti O", "tags": "1110100111100111100000000110110111001101000010001111101001101001000010112221222212112121221121211111221121111122211211221122122112221211122212211111111111111111111111111", "positions_angstrom": [[0.709, 8.777, 12.24], [9.796, 9.584, 12.11], [5.936, 6.094, 9.176], [5.727, 4.44, 7.334], [4.49, 7.187, 12.926], [9.86, 3.636, 5.934], [4.069, 10.345, 7.673], [7.482, 7.827, 10.277], [0.483, 1.953, 12.957], [6.847, 3.727, 9.606], [5.81, 7.113, 12.033], [3.89, 1.062, 5.331], [5.192, 7.603, 6.119], [6.192, 0.525, 12.323], [0.854, 4.897, 10.069], [3.217, 5.824, 9.244], [1.609, 6.104, 9.295], [2.062, 2.992, 5.683], [9.553, 6.292, 6.092], [6.739, 4.906, 8.492], [4.602, 10.347, 6.128], [10.162, 10.208, 6.56], [0.714, 2.523, 7.871], [4.682, 3.587, 5.246], [3.867, 2.398, 7.589], [8.808, 8.68, 13.042], [1.978, 1.472, 12.373], [0.279, 1.008, 5.763], [8.729, 1.938, 9.324], [8.525, 8.681, 9.396], [3.622, 2.554, 5.97], [1.465, 7.516, 10.084], [4.716, 0.568, 13.142], [6.036, 8.21, 10.856], [6.201, 0.14, 6.295], [4.479, 6.776, 8.962], [1.961, 8.448, 11.285], [0.774, 1.344, 10.151], [4.22, 1.172, 8.615], [3.419, 1.494, 9.971], [7.399, 4.626, 5.358], [4.439, 8.884, 5.421], [8.222, 4.952, 7.806], [5.248, 6.187, 5.324], [5.855, 1.367, 8.947], [1.017, 6.368, 7.8], [5.783, 4.693, 5.742], [9.318, 7.638, 8.428], [8.115, 5.464, 14.155], [0.384, 4.773, 11.649], [2.484, 9.868, 10.765], [2.176, 0.95, 10.84], [10.03, 0.614, 12.669], [8.778, 4.847, 6.259], [6.02, 9.718, 11.38], [7.301, 9.563, 6.798], [8.658, 9.953, 6.019], [1.597, 5.296, 12.559], [9.618, 5.788, 11.827], [10.303, 7.266, 7.184], [6.74, 1.701, 11.323], [10.142, 0.188, 8.114], [4.367, 7.405, 7.489], [7.084, 2.129, 9.767], [7.586, 9.566, 8.401], [0.325, 8.695, 6.53], [10.347, 1.604, 8.882], [0.586, 2.57, 6.255], [10.5, 3.237, 12.059], [6.732, 8.081, 6.396], [9.356, 9.535, 10.524], [4.697, 8.07, 9.926], [9.095, 8.833, 21.6], [5.596, 6.11, 21.799], [2.097, 7.584, 23.185], [7.342, 4.825, 19.884], [3.838, 1.188, 23.608], [0.342, -0.252, 22.078], [5.589, 3.581, 21.602], [0.343, 4.997, 22.086], [7.248, 2.425, 19.105], [5.598, 7.584, 23.189], [3.795, 4.547, 20.094], [0.43, 7.612, 19.704], [7.344, -0.254, 22.086], [2.24, 4.704, 15.335], [7.342, 1.186, 23.614], [10.03, 9.727, 15.411], [0.346, 8.879, 23.552], [2.094, 6.11, 21.797], [7.105, 8.643, 15.354], [7.619, 0.74, 18.063], [2.092, 0.86, 21.793], [9.37, 1.883, 17.844], [9.09, 2.333, 23.19], [1.319, 3.193, 16.241], [2.617, 7.261, 18.81], [4.808, 8.364, 14.044], [9.168, 3.604, 18.957], [7.203, 7.64, 19.738], [2.09, 2.332, 23.186], [7.349, 8.88, 23.562], [4.6, 9.89, 16.04], [3.727, 9.728, 19.885], [3.845, 6.44, 23.608], [3.948, 2.208, 19.065], [3.581, 2.586, 16.357], [5.531, 3.51, 19.534], [9.092, 8.445, 19.533], [2.072, 6.284, 14.187], [0.342, 1.185, 23.61], [3.844, 4.997, 22.084], [9.095, 6.11, 21.798], [3.636, 0.93, 17.434], [2.201, 3.386, 19.493], [9.093, 0.863, 21.796], [5.654, 9.134, 19.468], [0.293, 2.268, 19.788], [3.848, 8.882, 23.56], [0.347, 6.438, 23.613], [1.698, 1.848, 17.823], [4.156, 4.684, 16.423], [5.601, 8.831, 21.604], [5.594, 0.859, 21.8], [1.792, 9.842, 17.789], [9.097, 7.584, 23.186], [7.343, 4.995, 22.087], [9.259, 9.906, 18.148], [5.62, 7.928, 17.871], [3.843, -0.254, 22.083], [7.333, 3.628, 23.563], [2.1, 8.831, 21.599], [5.381, 4.825, 18.04], [5.59, 2.334, 23.188], [7.395, -0.377, 19.91], [0.423, 4.803, 19.841], [7.128, 6.179, 18.324], [9.084, 3.583, 21.605], [7.347, 6.436, 23.614], [2.09, 3.581, 21.603], [0.833, 6.151, 18.286], [0.335, 3.628, 23.559], [3.839, 3.631, 23.56], [0.448, -0.425, 20.003], [2.422, 4.57, 17.853], [0.562, 2.384, 14.52], [2.302, 8.522, 14.578], [5.496, 7.841, 16.046], [2.05, 8.715, 19.572], [5.56, 0.272, 18.178], [9.108, 6.724, 13.303], [2.337, 0.323, 15.445], [6.708, 6.369, 16.266], [4.057, 6.678, 16.03], [7.319, 4.771, 15.635], [4.008, 5.852, 13.586], [0.961, 7.396, 16.622], [1.138, 9.147, 16.024], [7.296, 0.36, 13.46], [10.578, 6.73, 14.223], [9.119, 6.717, 18.291], [10.74, 0.835, 18.644], [3.737, 9.994, 14.42], [7.997, 4.415, 17.333], [7.608, 0.697, 16.095], [5.74, 4.025, 15.369], [3.119, 7.76, 12.187], [8.103, 10.0, 14.866], [10.518, 4.232, 17.35]]}, "run_times": ["melt and quench of 2 cells with the learned potential PET-MAD, 64 runs (169 atoms): 2,321 to 8,262 s each on 4 vCPUs (AMD EPYC, Intel Xeon).", "r²SCAN relaxation, 128 runs (169 atoms): 108 to 1,834 s each on 16 vCPUs (AMD EPYC, Intel Xeon).", "HSE06 single point, 4 runs (169 atoms): 456 to 996 s each on 16 vCPUs (AMD EPYC, Intel Xeon)."]}